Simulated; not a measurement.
{"formula": "Ba2BiInSe5", "space_group": "Cmc2_1", "property": "point defect", "of": {"defect": "N on Se's site", "site": ["Se", "4a", 0, 0.045, 0.6322]}, "method": {"name": "DD-RSH-CAM supercell at one k-point, with the atoms held where r²SCAN+rVV10 left them after a search in PBEsol, and corrected for its size", "program": "VASP 6.6.1, with our DFT code for the band gap and the permittivities, and pydefect 0.10.1 for the correction", "known_error": "Four deep acceptors' levels were 0.4 to 1.2 eV deeper than measured."}, "notes": ["Charges from +1 to −1 were calculated, in a supercell of 54 atoms whose images lie 11.5 Å apart. There, at one mean-value k-point, away from Γ, VASP relaxed twelve defect structures with PBEsol, and then, with r²SCAN+rVV10, the best at each charge that the defect held. A relaxation stops, often at its first step in the second functional, once it is predicted to gain under 4 meV more in the first or 8 meV in the second, and that gain is counted. One that runs out of steps may have up to 50 meV left. The size correction (after Kumagai and Oba) uses a static permittivity of 16 to 37 by axis. Of three sites it is on the one that is lowest at a charge of −1, by 0.43 and 0.64 eV in PBEsol. Its other charges were started only there, and on another site its levels may differ. Of the five sites that Se has, only three were calculated.", "Only the nearest neighbours are listed, so longer bonds may be left out."], "caution": "The crystal's structure or ground state is in some doubt; see the notes after the results.", "values": {"host_band_gap_eV": 2.03, "stable_charges": [0, -1], "further_charges_may_be_stable": true, "transition_levels": [{"charges": "0/-1", "above_valence_band_eV": 0.67, "below_conduction_band_eV": 1.36}]}, "structure": {"cell": {"a": 4.325, "b": 19.093, "c": 13.23}, "sites": [["Ba", "4a", 0, 0.1134, 0], ["Ba", "4a", 0, 0.129, 0.3735], ["Bi", "4a", 0, 0.2163, 0.6632], ["In", "4a", 0, 0.442, 0.2438], ["Se", "4a", 0, 0.045, 0.6322], ["Se", "4a", 0, 0.2847, 0.0177], ["Se", "4a", 0, 0.3125, 0.32], ["Se", "4a", 0, 0.3585, 0.6843], ["Se", "4a", 0, 0.4957, 0.914]], "relaxed_in": "r²SCAN+rVV10", "starting_structure": "a measured one from the Crystallography Open Database"}, "ground_state": {"method": "r²SCAN+rVV10", "program": "our DFT code", "energy_above_hull_meV_per_atom": 0, "magnetic_order": "none"}, "notes_on_the_results": {"notes": ["VASP then ran DD-RSH-CAM on three of the defect's structures and on the perfect cell, with the atoms held. Those are the states that were stable in r²SCAN or might become so, and the hybrid hasn't tested any other charge. The valence-band top is the perfect cell's highest level, moved by r²SCAN's step from its k-point to the true top, and the gap of 2.0 eV is DD-RSH-CAM's by our DFT code. These values leave out spin–orbit coupling, which narrows the ground state's gap by 0.10 eV. DD-RSH-CAM's share of exact exchange falls from 100% at short range to 14% at long range, which is the inverse of the crystal's electronic permittivity, and is half way between at 0.4 Å.", "As the Fermi level rises through the gap, the defect's charge goes from 0 to −1. (0/−1) lies 0.67 eV above the valence-band top and 1.36 eV below the conduction-band bottom. No positive state was found to be stable in the gap (but no starting structure put a second hole into the first one's distortion).", "Counting from the valence-band top, the study from r²SCAN+rVV10's energies, in HSE06's gap of 1.8 eV, has (0/−1) at 0.32 eV. That puts (0/−1) 1.46 eV below HSE06's conduction-band bottom. That study's energy at a charge of 0 isn't plain r²SCAN's, whose self-interaction tends to spread a carrier. The trapped hole's energy is taken from its orbital, as calculated in the same structure without that carrier.", "At a charge of −1, it has 2 In at 2.14 Å and 1 Bi at 2.26 Å, where Se had 2 In at 2.63 Å, 1 Bi at 3.30 Å and 1 Ba at 3.49 Å (of which 1 Ba is now 4.45 Å away), and lies 0.9 Å off the site. At a charge of 0, with one unpaired electron and 75% of the atoms' spin on one N, it has 2 In at 2.17 Å and 1 Bi at 2.33 Å, where Se had 2 In at 2.63 Å, 1 Bi at 3.30 Å and 1 Ba at 3.49 Å (of which 1 Ba is now 4.71 Å away), and lies 1.1 Å off the site.", "With self-interaction taken out, the study in r²SCAN traps a hole 0.32 eV from the valence-band top, at a charge of 0. Methods can differ by half an eV or more on such a carrier, even on one structure.", "The remaining notes are on the crystal's structure and ground state.", "Spin–orbit coupling narrows the gap in r²SCAN+rVV10 little, if at all. In our tests on such compounds of Pb, Bi or Po, that gap was typically 20 to 30% narrower than HSE06's, which may itself be too wide."]}, "run_times": {"this_property": ["Our DFT code, r²SCAN DFPT permittivity and Born charges with their ground state (18 atoms, 40 k-points, further k-points of its own for the field's response): 96 s on 16 vCPUs (AMD EPYC).", "Our DFT code, RPA@r²SCAN dielectric matrix at one q-point with its ground state (18 atoms, 3 k-points, 2,279 empty bands, 100 eV screening cutoff): 3.8 min on 16 vCPUs (AMD EPYC).", "Our DFT code, DD-RSH-CAM single point (18 atoms, 24 k-points): 1.9 min on 32 vCPUs (AMD EPYC).", "Our DFT code, DD-RSH-CAM's screened stand-in single point with band energies (18 atoms, 24 k-points, bands at 1 k-point): 3.4 min on 32 vCPUs (AMD EPYC).", "Our DFT code, r²SCAN single point, 2 runs (18 atoms): 53 s (20 k-points) and 2.5 min (80 k-points) on 4 vCPUs (Intel Xeon).", "Our DFT code, r²SCAN single point with band energies (18 atoms, 20 k-points, bands at 48 k-points): 37 s on 16 vCPUs (AMD EPYC).", "Our DFT code, r²SCAN single point with band energies, 3 runs (18 atoms): from 70 s (20 k-points, bands at 6 k-points) to 82 s (60 k-points, bands at 4 k-points) on 4 vCPUs (Intel Xeon), summing to 3.9 min.", "Our DFT code, HSE06 single point with band energies (18 atoms, 24 k-points, bands at 1 k-point): 3.5 min on 32 vCPUs (AMD EPYC).", "Our DFT code, r²SCAN DFPT Γ-point phonons, permittivity and Born charges with their ground state (18 atoms, 40 k-points, further k-points of its own for the field's response): 18 min on 4 vCPUs (Intel Xeon 6975P-C).", "pydefect, finite-size charge corrections, 15 runs: 2 to 4 s each on 4 vCPUs, summing to 44 s.", "Its runs, timed or not, include those on the perfect crystal, and the semilocal search for the defect's structures."]}}